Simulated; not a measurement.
{"series": "Al on Zn's site in different crystals", "what_changes": "the host, in order of its band gap", "about": "These values are gathered from the members' own records, and the series may have further members that aren't given here. A pair of members is compared in the methods that have both. The methods disagree on it if two put it in opposite orders, each by more than any stated margin, and it's otherwise too close to tell if one is within that margin. Signs are counted likewise. A percentage is null where the mean size is within the margin. Agreement between methods doesn't show that they're right.", "quantities": [{"quantity": "the donor level, at which it stops being positive, in eV below the conduction-band bottom", "methods_and_checks": ["Each member is one guest atom in a supercell at one k-point, corrected for the cell's size, and usually by a larger cell in r²SCAN, which in narrow gaps has four. With VASP its structures were searched for in PBEsol and relaxed in r²SCAN, with rVV10 where that is named. The hybrids HSE06 and DD-RSH-CAM, in our DFT code, start mainly from those and from each other's, and r²SCAN's levels are set against HSE06's band edges, so the three aren't independent. Spin–orbit coupling is left out. Where an element has several sites, members may be on different ones. A value that isn't settled is left out, and the members' own records have further doubts. On 104 measured levels r²SCAN was 14% of the gap off on average, which passed our mark. It missed on 3d metals on a site and in Ge. On 105 measured levels HSE06 was 13% of the gap off on average, which passed our mark. It missed on 3d metals on a site, on interstitials and in Ge. On 98 measured levels DD-RSH-CAM was 16% of the gap off on average, which passed our mark. It missed on 3d metals on a site, on interstitials, in Ge, on single acceptors, on interstitial hydrogen and on 3d metals. The tests of the method as it's run here weren't blind: the calculation, and our rules for which values count, were refined after results on those cases had been seen, though nothing was fitted to them. In earlier blind tests against measurement, all three passed our mark on hydrogen and missed it on single donors, and r²SCAN passed it on 3d metals and missed it on single acceptors. A level in the gap is never negative, so the tally of signs says nothing here."], "members": [{"member": "ZnO (P6_3mc)", "note": "A hydrogen-like model gives it in each method.", "r²SCAN": 0.03, "HSE06": 0.03, "DD-RSH-CAM": 0.03}, {"member": "ZnInGaO4 (R3m)", "note": "A hydrogen-like model gives it in each method.", "r²SCAN": 0.03, "HSE06": 0.03, "DD-RSH-CAM": 0.03}, {"member": "ZnTe (F-43m)", "note": "It is (+1/−1) in each method.", "r²SCAN+rVV10": 0.1, "HSE06": 0.08, "DD-RSH-CAM": 0.38}, {"member": "ZnSe (F-43m)", "note": "A hydrogen-like model gives it in each method.", "r²SCAN": 0.02, "HSE06": 0.02, "DD-RSH-CAM": 0.02}, {"member": "MgZn7Se8 (F-43m)", "note": "A hydrogen-like model gives it in each method.", "r²SCAN": 0.02, "HSE06": 0.02, "DD-RSH-CAM": 0.02}, {"member": "Zn2SnO4 (P4_122)", "note": "A hydrogen-like model gives it in each method.", "r²SCAN": 0.03, "HSE06": 0.03, "DD-RSH-CAM": 0.03}, {"member": "MgZn3Se4 (P-43m)", "note": "A hydrogen-like model gives it in each method.", "r²SCAN": 0.03, "HSE06": 0.03, "DD-RSH-CAM": 0.03}, {"member": "Zn4SeS3 (P-43m)", "note": "A hydrogen-like model gives it in each method.", "r²SCAN": 0.03, "HSE06": 0.03, "DD-RSH-CAM": 0.03}, {"member": "MgZnSe2 (P-4m2)", "note": "A hydrogen-like model gives it in each method.", "r²SCAN+rVV10": 0.04, "HSE06": 0.04, "DD-RSH-CAM": 0.04}, {"member": "MgZnO2 (Pmc2_1)", "note": "A hydrogen-like model gives it in each method.", "r²SCAN": 0.08, "HSE06": 0.08, "DD-RSH-CAM": 0.08}, {"member": "ZnS (F-43m)", "note": "A hydrogen-like model gives it in each method.", "r²SCAN": 0.04, "HSE06": 0.04, "DD-RSH-CAM": 0.04}], "agreement": {"margin": 0.05, "all methods": {"on_each_member's_sign": {"agree": 2, "disagree": 0, "too_close_to_tell": 9}, "on_each_pair's_order": {"agree": 4, "disagree": 0, "too_close_to_tell": 51}}, "DD-RSH-CAM against HSE06": {"on_each_member's_sign": {"agree": 2, "disagree": 0, "too_close_to_tell": 9}, "on_each_pair's_order": {"agree": 4, "disagree": 0, "too_close_to_tell": 51}, "mean_difference": 0.0273, "mean_absolute_difference_as_percent_of_the_mean_size": null, "mean_absolute_difference_in_changes_between_members_as_percent_of_their_mean_size": null}, "r²SCAN against HSE06": {"on_each_member's_sign": {"agree": 1, "disagree": 0, "too_close_to_tell": 8}, "on_each_pair's_order": {"agree": 2, "disagree": 0, "too_close_to_tell": 34}, "mean_difference": 0.0, "mean_absolute_difference_as_percent_of_the_mean_size": null, "mean_absolute_difference_in_changes_between_members_as_percent_of_their_mean_size": null}, "r²SCAN+rVV10 against HSE06": {"on_each_member's_sign": {"agree": 1, "disagree": 0, "too_close_to_tell": 1}, "on_each_pair's_order": {"agree": 0, "disagree": 0, "too_close_to_tell": 1}, "mean_difference": 0.01, "mean_absolute_difference_as_percent_of_the_mean_size": 16.7, "mean_absolute_difference_in_changes_between_members_as_percent_of_their_mean_size": null}}}, {"quantity": "formation energy from the elements at 0 K, with the Fermi level in mid-gap, in eV", "methods_and_checks": ["The guest comes from its element at 0 K, and any atom that it replaces returns to its own, so no compound limits their chemical potentials. The Fermi level is in the middle of HSE06's gap, and each method has its own lowest charge there. The elements have r²SCAN's structures and magnetic orders in each method, but for weak moments and moves worth under 0.05 eV, and any change that r²SCAN found in a larger supercell is added in each. Unless it's noted otherwise, the r²SCAN and rev-vdW-DF2 values are VASP's, shifted by our DFT code's difference from it on single points in r²SCAN. The HSE06 value comes from the same code and supercells as its levels, with no dispersion forces. The rev-vdW-DF2 value comes from single points in VASP on r²SCAN's structures and spins, at each charge within 0.5 eV of the lowest in r²SCAN. HSE06's and rev-vdW-DF2's formation energies haven't been checked against measurements."], "members": [{"member": "ZnO (P6_3mc)", "r²SCAN": -4.6, "HSE06": -4.58, "rev-vdW-DF2": -4.59}, {"member": "ZnInGaO4 (R3m)", "r²SCAN": -4.9, "HSE06": -4.84, "rev-vdW-DF2": -4.88}, {"member": "ZnTe (F-43m)", "r²SCAN+rVV10": 0.41, "HSE06": 0.47, "rev-vdW-DF2": 0.37}, {"member": "ZnSe (F-43m)", "r²SCAN": -0.38, "HSE06": -0.36, "rev-vdW-DF2": -0.43}, {"member": "MgZn7Se8 (F-43m)", "r²SCAN": -0.42, "HSE06": -0.39, "rev-vdW-DF2": -0.43}, {"member": "Zn2SnO4 (P4_122)", "r²SCAN": -4.81, "HSE06": -4.77, "rev-vdW-DF2": -4.88}, {"member": "MgZn3Se4 (P-43m)", "r²SCAN": -0.48, "HSE06": -0.45, "rev-vdW-DF2": -0.53}, {"member": "Zn4SeS3 (P-43m)", "r²SCAN": -0.56, "HSE06": -0.54, "rev-vdW-DF2": -0.59}, {"member": "MgZnSe2 (P-4m2)", "r²SCAN+rVV10": -0.53, "HSE06": -0.46, "rev-vdW-DF2": -0.56}, {"member": "MgZnO2 (Pmc2_1)", "r²SCAN": -4.49, "HSE06": -4.43, "rev-vdW-DF2": -4.45}, {"member": "ZnS (F-43m)", "r²SCAN": -0.58, "HSE06": -0.57, "rev-vdW-DF2": -0.62}], "agreement": {"margin": 0.1, "all methods": {"on_each_member's_sign": {"agree": 11, "disagree": 0}, "on_each_pair's_order": {"agree": 43, "disagree": 0, "too_close_to_tell": 12}}, "rev-vdW-DF2 against HSE06": {"on_each_member's_sign": {"agree": 11, "disagree": 0}, "on_each_pair's_order": {"agree": 43, "disagree": 0, "too_close_to_tell": 12}, "mean_difference": -0.0609, "mean_absolute_difference_as_percent_of_the_mean_size": 3.1, "mean_absolute_difference_in_changes_between_members_as_percent_of_their_mean_size": 1.7}, "r²SCAN against HSE06": {"on_each_member's_sign": {"agree": 9, "disagree": 0}, "on_each_pair's_order": {"agree": 29, "disagree": 0, "too_close_to_tell": 7}, "mean_difference": -0.0322, "mean_absolute_difference_as_percent_of_the_mean_size": 1.4, "mean_absolute_difference_in_changes_between_members_as_percent_of_their_mean_size": 0.9}, "r²SCAN+rVV10 against HSE06": {"on_each_member's_sign": {"agree": 2, "disagree": 0}, "on_each_pair's_order": {"agree": 1, "disagree": 0}, "mean_difference": -0.065, "mean_absolute_difference_as_percent_of_the_mean_size": 14.0, "mean_absolute_difference_in_changes_between_members_as_percent_of_their_mean_size": 1.1}}}]}